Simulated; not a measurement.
{"formula": "Ta2NbO7F", "space_group": "Cmmm", "property": "orbital make-up of the electronic states", "method": {"name": "r²SCAN, with Löwdin's projections of the states", "program": "our DFT code", "known_error": "In our tests on 61 crystals, our DFT code and VASP agreed within 0.05 eV on a centre and 1 point on a share nine times in ten, but another choice of orbitals often changes a share by 10 to 60% of itself, and typically moves a centre by 0.1 eV, or by 0.3 for an early metal's d and 0.7 for a metal's p."}, "notes": ["Our DFT code projects the states on free atoms' orbitals, made orthogonal by Löwdin's method, and our own script averages over energy, so counts and shares are approximate.", "A shell's centre is the mean energy of the middle 80% of its filled states, over all its element's atoms, and its marks are the means around their 10% and 90% points. Its count includes its share of the bonds, so a formally empty shell has one too.", "What a shell has below the lowest energy that is counted, as in the 2s bands of N, O and F, is left out, so its count can be short.", "Energies are from the valence-band top, and states are counted down to −12 eV. A shell may have gaps between its marks, so its centre is a mean and needn't be a level. Weight in a distant band can pull a mark far out, and the centre too.", "The shares of the highest filled and the lowest empty state are means over any states that are degenerate with them. Those within 0.3 eV can differ, since a flatter band nearby can outweigh that state.", "The rest of the states lies in shells that aren't named, such as most elements' outer s, or in no orbital, as between the atoms. Most metals' empty p shells aren't projected on, so their neighbours' counts and shares take in part of that weight.", "These states are calculated without spin–orbit coupling, which would split Ta 5d.", "The remaining notes are on the crystal's structure and ground state.", "The gap in r²SCAN is typically 20 to 30% too narrow, by our tests."], "values": {"filled_shells": {"Ta 5d": {"electrons_per_atom": 2.2, "centre_eV": -4.17, "lower_mark_eV": -6.1, "upper_mark_eV": -1.9}, "Nb 4d": {"electrons_per_atom": 2.4, "centre_eV": -4.13, "lower_mark_eV": -6.0, "upper_mark_eV": -2.0}, "O 2p": {"electrons_per_atom": 4.9, "centre_eV": -2.69, "lower_mark_eV": -5.4, "upper_mark_eV": -0.8}, "F 2p": {"electrons_per_atom": 5.6, "centre_eV": -4.28, "lower_mark_eV": -6.3, "upper_mark_eV": -2.2}}, "shares_within_0.3_eV_of_the_valence_band_top_percent": {"O 2p": 99, "the rest": 1}, "shares_within_0.3_eV_of_the_conduction_band_bottom_percent": {"Nb 4d": 66, "Ta 5d": 29, "O 2p": 4, "the rest": 1}, "shares_of_the_highest_filled_state_percent": {"O 2p": 99}, "shares_of_the_lowest_empty_state_percent": {"Nb 4d": 75, "Ta 5d": 24}}, "structure": {"cell": {"a": 6.445, "b": 10.713, "c": 3.842}, "sites": [["Ta", "4i", 0, 0.3019, 0], ["Nb", "2a", 0, 0, 0], ["O", "2d", 0, 0, 0.5], ["O", "4j", 0, 0.3147, 0.5], ["O", "8p", 0.1913, 0.1464, 0], ["F", "2b", 0.5, 0, 0]], "relaxed_in": "r²SCAN", "starting_structure": "a calculated one, made by putting other elements into a structure from the Materials Project or the Crystallography Open Database and relaxing it with the learned potential PET-OMat"}, "ground_state": {"method": "r²SCAN", "program": "our DFT code", "energy_above_hull_meV_per_atom": 11, "magnetic_order": "none"}, "run_times": {"this_property": ["Our DFT code, r²SCAN single point with density of states (11 atoms, 175 k-points, 1,500-point k-mesh for the density of states): 14 s on 16 vCPUs (AMD EPYC)."]}}